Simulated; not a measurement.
{"formula": "C6H16N2O7P2Zn", "space_group": "P-1", "property": "electric field gradients and quadrupole couplings", "method": {"name": "r²SCAN+rVV10", "program": "dft", "known_error": "In our tests on 74 crystals, 83 quadrupole couplings of various elements lay typically 10% from the measured ones, and within 25% four times in five, though small ones can be far off."}, "notes": ["The gradients are for atoms at rest. Vzz is the tensor's principal value of largest size. A coupling is the size of eQVzz/h, for the isotope's tabulated quadrupole moment Q (Stone, IAEA, INDC(NDS)-0833, 2021). A site's number counts its element's sites in the structure's order.", "Our tests had no ²H, and no ¹⁴N in a molecule. Where water or a CH₃, NH₃ or NH₄ group turns, a measured coupling is an average, and can be far smaller.", "The remaining notes are on the crystal's structure and ground state.", "The gap in r²SCAN+rVV10 is typically 20 to 30% too narrow, by our tests."], "caution": "Some of these results are doubtful; see the notes after them.", "values": {"sites": {"N1": {"Vzz_1e21_V_per_m2": -3.23, "asymmetry": 0.18, "Vzz_axis": "towards a neighbouring H", "isotope": "14N", "quadrupole_coupling_size_MHz": 1.6, "highest_NQR_line_MHz": 1.27}, "N2": {"Vzz_1e21_V_per_m2": -4.12, "asymmetry": 0.14, "Vzz_axis": "towards a neighbouring H", "isotope": "14N", "quadrupole_coupling_size_MHz": 2.03, "highest_NQR_line_MHz": 1.6}, "H1": {"Vzz_1e21_V_per_m2": 2.57, "asymmetry": 0.08, "isotope": "2H", "quadrupole_coupling_size_MHz": 0.177, "highest_NQR_line_MHz": 0.136}, "H2": {"Vzz_1e21_V_per_m2": 2.64, "asymmetry": 0.09, "isotope": "2H", "quadrupole_coupling_size_MHz": 0.182, "highest_NQR_line_MHz": 0.141}, "H3": {"Vzz_1e21_V_per_m2": 1.81, "asymmetry": 0.0, "isotope": "2H", "quadrupole_coupling_size_MHz": 0.125, "highest_NQR_line_MHz": 0.094}, "H4": {"Vzz_1e21_V_per_m2": 2.51, "asymmetry": 0.09, "isotope": "2H", "quadrupole_coupling_size_MHz": 0.174, "highest_NQR_line_MHz": 0.134}, "H5": {"Vzz_1e21_V_per_m2": 3.91, "asymmetry": 0.12, "isotope": "2H", "quadrupole_coupling_size_MHz": 0.271, "highest_NQR_line_MHz": 0.211}, "H6": {"Vzz_1e21_V_per_m2": 2.64, "asymmetry": 0.1, "isotope": "2H", "quadrupole_coupling_size_MHz": 0.182, "highest_NQR_line_MHz": 0.141}, "H7": {"Vzz_1e21_V_per_m2": 2.47, "asymmetry": 0.1, "isotope": "2H", "quadrupole_coupling_size_MHz": 0.17, "highest_NQR_line_MHz": 0.132}, "H8": {"Vzz_1e21_V_per_m2": 2.63, "asymmetry": 0.08, "isotope": "2H", "quadrupole_coupling_size_MHz": 0.181, "highest_NQR_line_MHz": 0.139}, "H9": {"Vzz_1e21_V_per_m2": 2.65, "asymmetry": 0.08, "isotope": "2H", "quadrupole_coupling_size_MHz": 0.183, "highest_NQR_line_MHz": 0.141}, "H10": {"Vzz_1e21_V_per_m2": 2.66, "asymmetry": 0.11, "isotope": "2H", "quadrupole_coupling_size_MHz": 0.184, "highest_NQR_line_MHz": 0.143}, "H11": {"Vzz_1e21_V_per_m2": 2.63, "asymmetry": 0.09, "isotope": "2H", "quadrupole_coupling_size_MHz": 0.182, "highest_NQR_line_MHz": 0.141}, "H12": {"Vzz_1e21_V_per_m2": 3.76, "asymmetry": 0.13, "isotope": "2H", "quadrupole_coupling_size_MHz": 0.26, "highest_NQR_line_MHz": 0.203}, "H13": {"Vzz_1e21_V_per_m2": 2.64, "asymmetry": 0.13, "isotope": "2H", "quadrupole_coupling_size_MHz": 0.183, "highest_NQR_line_MHz": 0.143}, "H14": {"Vzz_1e21_V_per_m2": 1.62, "asymmetry": 0.08, "isotope": "2H", "quadrupole_coupling_size_MHz": 0.112, "highest_NQR_line_MHz": 0.086}, "H15": {"Vzz_1e21_V_per_m2": 2.65, "asymmetry": 0.06, "isotope": "2H", "quadrupole_coupling_size_MHz": 0.183, "highest_NQR_line_MHz": 0.14}, "H16": {"Vzz_1e21_V_per_m2": 2.67, "asymmetry": 0.07, "isotope": "2H", "quadrupole_coupling_size_MHz": 0.185, "highest_NQR_line_MHz": 0.141}, "Zn": {"Vzz_1e21_V_per_m2": -1.11, "asymmetry": 0.86, "isotope": "67Zn", "quadrupole_coupling_size_MHz": 3.26, "highest_NQR_line_MHz": 0.883}, "C1": {"Vzz_1e21_V_per_m2": 3.68, "asymmetry": 0.34}, "C2": {"Vzz_1e21_V_per_m2": 3.85, "asymmetry": 0.37}, "C3": {"Vzz_1e21_V_per_m2": 3.98, "asymmetry": 0.06}, "C4": {"Vzz_1e21_V_per_m2": 4.13, "asymmetry": 0.03}, "C5": {"Vzz_1e21_V_per_m2": 3.59, "asymmetry": 0.34}, "C6": {"Vzz_1e21_V_per_m2": 3.67, "asymmetry": 0.43}, "P1": {"Vzz_1e21_V_per_m2": -1.5, "asymmetry": 0.34}, "P2": {"Vzz_1e21_V_per_m2": -1.84, "asymmetry": 0.24}, "O1": {"Vzz_1e21_V_per_m2": 7.73, "asymmetry": 0.32, "isotope": "17O", "quadrupole_coupling_size_MHz": 4.78, "highest_NQR_line_MHz": 1.41}, "O2": {"Vzz_1e21_V_per_m2": 7.92, "asymmetry": 0.8, "isotope": "17O", "quadrupole_coupling_size_MHz": 4.9, "highest_NQR_line_MHz": 1.34}, "O3": {"Vzz_1e21_V_per_m2": 9.39, "asymmetry": 0.19, "isotope": "17O", "quadrupole_coupling_size_MHz": 5.81, "highest_NQR_line_MHz": 1.73}, "O4": {"Vzz_1e21_V_per_m2": -14.1, "asymmetry": 0.84, "isotope": "17O", "quadrupole_coupling_size_MHz": 8.72, "highest_NQR_line_MHz": 2.37}, "O5": {"Vzz_1e21_V_per_m2": 9.0, "asymmetry": 0.2, "isotope": "17O", "quadrupole_coupling_size_MHz": 5.57, "highest_NQR_line_MHz": 1.66}, "O6": {"Vzz_1e21_V_per_m2": 8.35, "asymmetry": 0.7, "isotope": "17O", "quadrupole_coupling_size_MHz": 5.17, "highest_NQR_line_MHz": 1.44}, "O7": {"Vzz_1e21_V_per_m2": 7.21, "asymmetry": 0.02, "isotope": "17O", "quadrupole_coupling_size_MHz": 4.46, "highest_NQR_line_MHz": 1.34}}}, "structure": {"cell": {"a": 8.307, "b": 8.695, "c": 8.796, "alpha": 64.4, "beta": 86.28, "gamma": 79.35}, "sites": [["N", "2i", 0.1413, 0.4713, 0.4019], ["N", "2i", 0.3514, 0.9731, 0.0943], ["H", "2i", 0.0211, 0.2842, 0.389], ["H", "2i", 0.0772, 0.2471, 0.5962], ["H", "2i", 0.0928, 0.5633, 0.2815], ["H", "2i", 0.1099, 0.93, 0.1391], ["H", "2i", 0.163, 0.9202, 0.6303], ["H", "2i", 0.1924, 0.4671, 0.6334], ["H", "2i", 0.1947, 0.9851, 0.2864], ["H", "2i", 0.2273, 0.6556, 0.4566], ["H", "2i", 0.2658, 0.947, 0.8887], ["H", "2i", 0.2958, 0.2926, 0.3339], ["H", "2i", 0.3202, 0.1518, 0.8405], ["H", "2i", 0.3239, 0.8372, 0.5895], ["H", "2i", 0.3621, 0.3084, 0.5153], ["H", "2i", 0.3897, 0.8373, 0.1702], ["H", "2i", 0.444, 0.1928, 0.0715], ["H", "2i", 0.4737, 0.0132, 0.2722], ["Zn", "2i", 0.2562, 0.5726, 0.9252], ["C", "2i", 0.026, 0.3447, 0.4742], ["C", "2i", 0.143, 0.5642, 0.5107], ["C", "2i", 0.1832, 0.0161, 0.1525], ["C", "2i", 0.3091, 0.3809, 0.3885], ["C", "2i", 0.3554, 0.012, 0.9117], ["C", "2i", 0.4765, 0.0528, 0.1363], ["P", "2i", 0.0755, 0.2399, 0.0468], ["P", "2i", 0.4467, 0.5251, 0.256], ["O", "2i", 0.0276, 0.2807, 0.8689], ["O", "2i", 0.0719, 0.7643, 0.8363], ["O", "2i", 0.1909, 0.3527, 0.0584], ["O", "2i", 0.2503, 0.9485, 0.5489], ["O", "2i", 0.3723, 0.6184, 0.0782], ["O", "2i", 0.3952, 0.6033, 0.7323], ["O", "2i", 0.4645, 0.6584, 0.3182]], "relaxed_in": "r²SCAN+rVV10", "starting_structure": "a measured one from the Crystallography Open Database"}, "ground_state": {"method": "r²SCAN+rVV10", "program": "dft", "energy_above_hull_meV_per_atom": 131, "magnetic_order": "none"}, "notes_on_the_results": {"notes": ["By Löwdin's projections, N1's p orbital along the axis of Vzz holds 1.38 electrons, and the two across it 1.22 each on average; N2's p orbital along the axis of Vzz holds 1.40 electrons, and the two across it 1.21 each on average. These counts move charge from anions to cations, so they compare only between sites with like neighbours, and to about 0.03 electron. In our tests an imbalance of under 0.2 electron followed the gradient poorly.", "Where the asymmetry is near 1, Vzz's sign and axis say little."]}, "run_times": {"this_property": ["r²SCAN+rVV10 single point with electric field gradients (68 atoms, 80 k-points): 30 s on 16 vCPUs (AMD EPYC).", "r²SCAN+rVV10 single point (68 atoms, 80 k-points): 52 s on 16 vCPUs (AMD EPYC).", "Together these used 22 vCPU-minutes."]}}